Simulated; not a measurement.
{"formula": "LaV2Al20", "space_group": "Fd-3m", "property": "relaxed structure and ground state", "method": {"name": "RPBE", "program": "dft", "in_general": "The crystal is relaxed with density functional theory in a plane-wave PAW code, using RPBE, a GGA functional, with spin. DFT starts from a learned potential's guess (PET-MAD or PET-OMat) where that lies near the starting structure, and from the starting structure too where the guess goes far. A few collinear magnetic orders are tried wherever a moment survives, and the relaxation keeps the starting symmetry unless such an order lowers it. All this is at 0 K, for perfectly ordered crystals, without zero-point energy, spin–orbit coupling, a Hubbard U or long-range dispersion forces."}, "structure": {"origin_choice": 2, "cell": {"a": 14.693}, "sites": [["La", "8a", 0.125, 0.125, 0.125], ["V", "16d", 0.5, 0.5, 0.5], ["Al", "16c", 0, 0, 0], ["Al", "48f", 0.487, 0.125, 0.125], ["Al", "96g", 0.0586, 0.0586, 0.3263]], "relaxed_in": "RPBE", "starting_structure": "a measured one from the Crystallography Open Database", "before_relaxation": {"space_group": "Fd-3m", "origin_choice": 2, "cell": {"a": 14.623}, "sites": [["La", "8a", 0.125, 0.125, 0.125], ["V", "16d", 0.5, 0.5, 0.5], ["Al", "16c", 0, 0, 0], ["Al", "48f", 0.4871, 0.125, 0.125], ["Al", "96g", 0.0586, 0.0586, 0.3264]]}}, "values": {"volume_Å3_per_atom": 17.24, "density_g_per_cm3": 3.27, "formation_energy_eV_per_atom": -0.208, "band_gap_eV": 0.0, "magnetic_order": "none"}, "measured": ["Measured at 293 K: a = 14.623 Å (Kangas et al., Journal of Solid State Chemistry, 2012; COD 1562867). The relaxed volume is 1.4% larger. In the measured cell, the relaxed fractional coordinates put every atom within 0.01 Å of its measured place."], "notes_on_the_results": {"notes": ["Relaxed LaV₂Al₂₀: space group Fd-3m, 46 atoms in the primitive cell, 17.24 Å³ per atom, 3.27 g/cm³", "Neighbours: La has 16 Al (4 at 3.18 and 12 at 3.26 Å). V has 12 Al (6 at 2.60 and 6 at 2.83 Å) [icosahedron]. Al1 has 12 Al at 3.15 Å and 2 La at 3.18 Å. Al2 has 2 V at 2.60 Å and 10 Al (2 at 2.74 and 8 at 2.87 Å). Al3 has 10 Al at 2.74 to 3.15 Å, 1 V at 2.83 Å and 1 La at 3.26 Å.", "Formation energy: −0.208 eV per atom, from double hcp La (space group P6_3/mmc), bcc V (space group Im-3m) and fcc Al (space group Fm-3m).", "Magnetism: no moments. No lower state came from starting with parallel or opposed spins.", "Band gap (RPBE): none, so it is a metal. The density of states at the Fermi level, averaged over about 0.1 eV, is 0.36 per eV per atom."]}, "run_times": {"this_calculation": ["The learned potential PET-OMat, first guess at the structure, which DFT may not use (46 atoms): 14 s on 4 vCPUs (AMD EPYC).", "RPBE single point, 2 runs (46 atoms): 8 s (4×4×4 k-mesh, light settings) and 18 s (16 k-points, spin-polarised) on 4 vCPUs (AMD EPYC).", "RPBE single point, 5 runs: from 6 s (46 atoms, 5×5×5 k-mesh) to 23 s (92 atoms, 32 k-points, spin-polarised, light settings) on 16 vCPUs (AMD EPYC), summing to 55 s.", "RPBE relaxation (46 atoms, 4×4×4 k-mesh, 5 steps): 9 s on 16 vCPUs (AMD EPYC).", "RPBE single point with band energies (46 atoms, 4×4×4 k-mesh, bands at 32 k-points): 13 s on 16 vCPUs (AMD EPYC).", "Together these used 23 vCPU-minutes."]}}